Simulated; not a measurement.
{"formula": "MoSeS", "space_group": "R3m", "property": "point defect", "of": {"defect": "S vacancy"}, "method": {"name": "r²SCAN+rVV10 supercell at one k-point, searched from several starting structures in PBEsol, corrected for its size, and set against HSE06's band edges", "program": "VASP 6.6.1, with our DFT code for the band edges and the permittivity, and pydefect 0.10.1 for the correction", "known_error": "Seven anion vacancies' levels were 0.6 eV from measured ones on average; formation energies were 0.5 eV off for Schottky and Frenkel pairs, nearly all in halides, and a like calculation of neutral oxygen vacancies was 0.8 eV off."}, "notes": ["Charges from +2 to −2 were calculated, in a supercell of 48 atoms whose images lie 9.8 Å apart. There, at one mean-value k-point, away from Γ, VASP relaxed ten defect structures with PBEsol, and then, with r²SCAN+rVV10, the best at each charge that the defect held. A relaxation stops, often at its first step in the second functional, once it is predicted to gain under 4 meV more in the first or 8 meV in the second, and that gain is counted. One that runs out of steps may have up to 50 meV left. The size correction (after Kumagai and Oba) uses a static permittivity of 6.6 to 16.0 by axis."], "caution": "Some of these results are doubtful; see the notes after them.", "structure": {"cell": {"a": 3.24, "c": 19.014}, "sites": [["Mo", "3a", 0, 0, 0], ["Se", "3a", 0, 0, 0.4223], ["S", "3a", 0, 0, 0.2534]], "relaxed_in": "r²SCAN+rVV10", "starting_structure": "a calculated one from the Open Quantum Materials Database"}, "values": {"host_band_gap_eV": 1.37, "stable_charges": [0, -1, -2], "transition_levels": [{"charges": "0/-1", "above_valence_band_eV": 0.87, "below_conduction_band_eV": 0.49}, {"charges": "-1/-2", "above_valence_band_eV": 1.31, "below_conduction_band_eV": 0.06}], "formation_energy_with_fermi_level_at_valence_band_top_eV": {"+1": 2.25, "0": 1.76, "-1": 2.63, "-2": 3.94}, "formation_energy_with_fermi_level_in_mid_gap_eV": 1.76, "growth_for_these_energies": {"favours_the_defect": "most", "chemical_potentials_from_elements_at_0_K_eV": {"S": -1.49}, "in_equilibrium_with": ["the phases into which the crystal would decompose, in its place", "elemental Mo", "solid Mo₃Se₄S₂ from our own calculations"]}, "opposite_growth": {"chemical_potentials_from_elements_at_0_K_eV": {"S": -0.35}, "in_equilibrium_with": ["the phases into which the crystal would decompose, in its place", "elemental Se", "solid MoS₂ from the Materials Project"], "adds_to_formation_energy_eV": 1.13}, "unpaired_electrons": {"0": 0, "-1": 1, "-2": 2}, "capture_of_a_carrier": {"charge_before": -1, "captures": "hole", "zero_phonon_line_eV": 0.87, "relaxation_energy_eV": 0.08, "mean_phonon_energy_meV": null, "huang_rhys_factor": null, "classical_barrier_to_nonradiative_capture_eV": null, "emission_peak_if_radiative_eV": 0.8, "emission_width_at_300_K_eV": 0.15}}, "ground_state": {"method": "r²SCAN+rVV10", "program": "our DFT code", "energy_above_hull_meV_per_atom": 7, "magnetic_order": "none"}, "notes_on_the_results": {"notes": ["Aligned by the mean electrostatic potential, HSE06's valence-band top lies 0.24 eV below r²SCAN+rVV10's, and its conduction-band bottom 0.19 eV above r²SCAN+rVV10's, whose gap is 0.94 eV with the supercell's settings. Unless it is said below, a deep level stays put while those edges move, so its depth changes by that edge's shift.", "No positive state was found to be stable in the gap (though the crossing (+1/0) lies only 0.49 eV inside the valence band).", "At a charge of 0, its 3 nearest Mo (at first 2.41 Å away) move by under 0.05 Å on average. At a charge of −1, with one unpaired electron and 71% of the atoms' spin on two Mo, its 3 nearest Mo (at first 2.41 Å away) move about 0.05 Å outwards. At a charge of −2, with two unpaired electrons and 80% of the atoms' spin on three Mo, its 3 nearest Mo (at first 2.41 Å away) move about 0.05 Å outwards.", "These energies put the crystal 7 meV per atom above its competing phases of other formulas, which is within the functional's error, so it is taken as level with them, which narrows the chemical potentials' range or fixes them.", "At a charge of −1 the defect can capture a hole from the valence-band top, which frees 0.87 eV. The atoms then move, by 1.3 amu^½ Å in mass-weighted distance, and give 0.08 eV to phonons, so the emission peaks at 0.80 eV. They relax too little within the cell for the phonons' energy to be told from noise, but by a classical estimate the band is 0.15 eV wide at half its height at 300 K. As it came, that energy is 24 meV, for a Huang–Rhys factor of 3.3, which is only for information. The two states' parabolas cross 2.0 eV up, which is the classical barrier to capture without light. Any error in HSE06's gap passes into these energies. With so little relaxation the barrier can't be told from noise either. In our tests in GaN, this method's emission peaks were 0.15 to 0.9 eV too low.", "That near the conduction-band bottom, and at so high a charge, (−1/−2) may not lie in the gap at all, given the error of the correction for the cell's size.", "At a charge of +1, where it isn't stable, the last carriers may be the band's own, which only so small a cell holds near the defect. The level (−1/−2) lies inside r²SCAN's own conduction band, and would leave the gap if it moved with that edge to HSE06's. Each charge's spin was chosen in PBEsol, at a k-point that splits degenerate levels, so a higher one may be the true one.", "The remaining notes are on the crystal's structure and ground state.", "At its size, the gap in r²SCAN+rVV10 is typically 20 to 40% too narrow, by our tests, and can be under half the real one."]}, "run_times": {"this_property": ["Our DFT code, r²SCAN single point, 2 runs (3 atoms): 4 s (196 k-points) and 4 s (722 k-points) on 4 vCPUs (AMD EPYC).", "Our DFT code, r²SCAN single point with band energies, 3 runs (3 atoms): from 3 s (196 k-points, bands at 37 k-points) to 7 s (432 k-points, bands at 4 k-points) on 4 vCPUs (AMD EPYC), summing to 15 s.", "Our DFT code, HSE06 single point with band energies (3 atoms, 432 k-points, bands at 3 k-points): 31 s on 16 vCPUs (AMD EPYC).", "Our DFT code, r²SCAN DFPT Γ-point phonons, permittivity and Born charges with their ground state (3 atoms, 338 k-points, further k-points of its own for the field's response): 37 s on 4 vCPUs (AMD EPYC).", "pydefect, finite-size charge corrections, 12 runs: 2 to 3 s each on 4 vCPUs, summing to 28 s.", "Its runs, timed or not, include those on the perfect crystal, and any on an element, but not those behind its hull of competing phases."]}}